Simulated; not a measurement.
{"formula": "Fr3Mg2F7", "space_group": "I4/mmm", "property": "spin–orbit splittings at the band edges", "method": {"name": "r²SCAN with spin–orbit coupling", "program": "dft", "known_error": "In our tests on 11 semiconductors with no atom heavier than tellurium, r²SCAN's split-off energies were typically 5% under the measured ones (in Carrier and Wei, arXiv:cond-mat/0403409), while its gaps are usually too narrow, and its spin splittings have had only one test against measurement (Sakano et al., arXiv:1205.3005)."}, "notes": ["The bands, and so the gap, were made self-consistent with spin–orbit coupling, with no atom moved.", "The crystal has an inversion, which with time reversal keeps every level twofold, so no band's spins are split.", "Coordinates of k are in the reciprocal axes of the conventional cell.", "The remaining notes are on the crystal's structure and ground state.", "Nearly all the compounds of Fr from which the hull is built are copies of like elements' compounds, so a missing competing phase is likelier than usual.", "The gap of a halide in r²SCAN is typically 25 to 35% too narrow, by our tests.", "With spin–orbit coupling a gap in r²SCAN is usually too narrow, so it needn't be nearer the real one than the gap without."], "structure": {"cell": {"a": 4.243, "c": 23.793}, "sites": [["Fr", "2a", 0, 0, 0], ["Fr", "4e", 0, 0, 0.1862], ["Mg", "4e", 0, 0, 0.4114], ["F", "2b", 0, 0, 0.5], ["F", "4e", 0, 0, 0.3291], ["F", "8g", 0, 0.5, 0.0908]], "relaxed_in": "r²SCAN", "starting_structure": "a guess, made by putting other elements into another crystal's structure, with its cell estimated from like compounds, by learned potentials and a fit to DFT's volumes"}, "values": {"r²SCAN_gap_without_the_coupling_eV": 6.56, "r²SCAN_gap_with_the_coupling_eV": 6.03, "valence_top_at": "zone-boundary point k = (0.5, 0.5, 0)", "conduction_bottom_at": "Γ", "valence_spin_splitting_meV": 0, "valence_spin_splitting_coefficient_α_eV_Å": 0, "conduction_spin_splitting_meV": 0, "conduction_spin_splitting_coefficient_α_eV_Å": 0}, "ground_state": {"method": "r²SCAN", "program": "dft", "energy_above_hull_meV_per_atom": 48, "magnetic_order": "none"}, "notes_on_the_results": {"notes": ["Without the coupling, neither edge is a threefold level that lies clear of the other bands, so no split-off energy is given."]}, "run_times": {"this_property": ["r²SCAN+SOC single point with band energies (12 atoms, 49 k-points, with a search for the band edges over many further k-points): 3.0 min on 16 vCPUs (Intel Xeon)."]}}